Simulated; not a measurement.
{"formula": "RbErCdBr6", "space_group": "P-31c", "property": "relaxed structure and formation energy", "method": {"name": "r²SCAN+rVV10", "program": "our DFT code"}, "notes": ["A learned potential took the relaxation's first steps, and DFT finished it. No distortion of lower symmetry was looked for, except any that an order of spins or orbitals brings, so the crystal may be unstable against one.", "The hull is built from a list of measured and predicted phases of these elements, in the same method. Most of those were relaxed by a learned potential and then loosely by DFT, which in a few left the potential's cell as it was.", "Our list of phases has no other structure of this formula, so none was compared.", "Er is calculated as trivalent, with its 4f electrons held in the core, so their moment and levels are left out. Its PAW file is pslibrary's, regenerated with an added f projector that was set by agreement with VASP.", "Holding 4f in the core leaves false steps in formation energy from one lanthanide to the next. The energy above the hull mostly cancels these steps. A frozen 4f shell overstates the lanthanides' contraction. In our r²SCAN tests against measured cells, insulators' volumes were typically 2% too large with Pr or Nd and 1 to 2% too small with Dy to Tm, against 0.5% too large with Y, La or Lu.", "The gap in r²SCAN+rVV10 is usually too narrow, but the 4f levels that are left out, above all Pr's and Tb's, can really lie inside a wide gap, and make the real one narrower still."], "values": {"formation_energy_eV_per_atom": -1.734, "energy_above_hull_meV_per_atom": 26, "band_gap_eV": 4.02, "gap_is_direct": true, "least_direct_gap_eV": 4.02, "density_g_per_cm3": 4.33, "volume_Å3_per_atom": 35.96, "magnetic_order_without_4f_moments": "none", "dimensions_of_bonding": 3, "is_polar": false, "nearest_neighbours_Å": {"Er–Br": 2.77, "Cd–Br": 2.78, "Rb–Br": 3.36}, "neighbours": {"Rb": "6 Br at 3.36 Å [RbBr₆ octahedron]", "Er": "6 Br at 2.77 Å [ErBr₆ octahedron, angles 84 to 98°]", "Cd": "6 Br at 2.78 Å [CdBr₆ octahedron, angles 83 to 98°]", "Br": "1 Er at 2.77 Å, 1 Cd at 2.78 Å and 1 Rb at 3.36 Å"}, "lowest_mixture_of_other_formulas": [{"formula": "Rb2ErBr5", "space_group": "Pnma", "share_of_atoms": 0.444, "formation_energy_eV_per_atom": -2.11, "structure_is_by_analogy": true}, {"formula": "CdBr2", "space_group": "P6_3mc", "share_of_atoms": 0.333, "formation_energy_eV_per_atom": -1.048, "structure_is_from": "the Materials Project"}, {"formula": "ErBr3", "space_group": "C2/m", "share_of_atoms": 0.222, "formation_energy_eV_per_atom": -2.126, "structure_is_by_analogy": true}], "energy_above_that_mixture_meV_per_atom": 26}, "structure": {"cell": {"a": 7.17, "c": 14.541}, "sites": [["Rb", "2b", 0, 0, 0], ["Er", "2c", "1/3", "2/3", 0.25], ["Cd", "2d", "2/3", "1/3", 0.25], ["Br", "12i", 0.001, 0.3755, 0.1391]], "relaxed_in": "r²SCAN+rVV10", "before_relaxation": {"source": "a calculated one from the Alexandria database", "space_group": "P-31c", "cell": {"a": 7.292, "c": 15.254}, "sites": [["Rb", "2b", 0, 0, 0], ["Er", "2c", "1/3", "2/3", 0.25], ["Cd", "2d", "2/3", "1/3", 0.25], ["Br", "12i", 0.003, 0.3774, 0.1434]]}}, "notes_on_the_results": {"notes": ["Through its 6 Br, Er shares edges with 3 Cd. Through its 6 Br, Cd shares edges with 3 Er. That count leaves out Rb.", "The formation energy is relative to bcc Rb, hcp Er (taken without spin, though weak 5d moments would lower that metal by about 20 meV per atom in r²SCAN with 4f frozen), hcp Cd and solid Br₂.", "No moments survive from a start with parallel spins.", "The band gap is direct, at Γ."], "on_the_method": {"known_error": "On compounds with a large volume per atom in our tests, it missed measured formation enthalpies by 0.06 eV per atom and volumes by 1.7% on average. Its competing phases and elements may have used any of our builds. Put on one zero, their energies agreed within 0.13 meV per atom in nine of ten, but about one magnetic run in fifty ended in another state."}}, "run_times": {"relaxation_and_ground_state": ["The learned potential PET-OMat, first guess at the structure, which DFT may not use (18 atoms): 11 s on 4 vCPUs (AMD EPYC).", "Our DFT code, r²SCAN+rVV10 single point (18 atoms, 32 k-points, spin-polarised): 12 s on 16 vCPUs (Intel Xeon).", "Our DFT code, r²SCAN+rVV10 relaxation, 2 runs (18 atoms): 10 s (75 k-points, 2 steps) and 44 s (32 k-points, 8 steps) on 16 vCPUs (Intel Xeon).", "Our DFT code, r²SCAN+rVV10 single point with band energies, 2 runs (18 atoms, 32 k-points): 16 s (bands at 28 k-points) and 23 s (bands at 15 k-points) on 16 vCPUs (Intel Xeon).", "Together these used 29 vCPU-minutes."]}}